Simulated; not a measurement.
{"material": "amorphous Si₂Ta₂O₉ on GaN", "family": "amorphous insulators on GaN and silicon carbide", "design": {"channel": "GaN", "host": "Si", "guest": "Ta", "share": 0.5, "nitrogen": 0}, "what": "one periodic stack of amorphous Si₂Ta₂O₉ and GaN(0001), with two interfaces", "formula": "Ga120Ta18H18N120O90Si18", "method": "Quenched from the melt with the learned potential PET-MAD, and partly relaxed in r²SCAN with the channel's inner planes held. The barriers use this stack's line-up, HSE06 edges for the channel, and dielectric-dependent PBE0 edges for the vibrating glass. The channel is two mirrored halves, whose backs are capped with hydrogen and face each other across a gap.", "check_against_measurements": {"summary": "Barriers for holes were compared with 18 photoemission values from three groups, mostly of simple oxides on GaN. A change of insulator within one group's values was 0.63 eV off, against 1.03 eV for predicting no change, but among the metal oxides alone it was hardly better than predicting no change. Barriers for electrons failed the same check (1.6 eV off, no better than no change), and oxynitrides, the interface's own dipole and the other properties are unchecked.", "properties": {"barrier for holes": {"bar": "missed, with an error in a change of 0.63 eV, where 0.5 was allowed and predicting no change gives 1.03", "least_change_taken_as_resolved": "0.65 eV"}}, "failed": {"barrier for electrons": "an error in a change of 1.63 eV, against a bar of 0.50 and 1.60 for predicting no change"}}, "known_limit": "Against 12 measured cases on GaN and SiC, ten of this method's conduction edges were within about 0.8 eV, as often high as low. MgO's was about 3 eV too low, and that of an oxide of Al and Ti 1.5 eV too high. So a change in the barrier for electrons between insulators was no better than predicting none.", "caveats": ["By our own rule, a cell is partly crystallised if its cations' strongest Bragg peak is over half a perfect crystal's. Glassy ones have 0.15 to 0.4 of it, and some lie between.", "The hybrid's gaps of these glasses can miss those of real films by about 2 eV either way. Silica's is 9.9 eV against a measured 8.9 (Afanas'ev and Stesmans, 2000), and MgO's barriers on GaN are 2.3 eV for holes and 0.1 for electrons, against a measured 1.2 and 2.8 (Supardan and colleagues, 2019)."], "against_photoemission": "This very pair wasn't compared. In the check's SiO₂ on GaN, the barrier for holes is within 0.1 eV of the median of 2 series of measurements (whose values span 1.2 eV). In the check's Ta₂O₅ on GaN, the insulator's conduction edge over the channel's valence edge is 0.78 eV above one group's measured value, and the barrier for holes is 0.44 eV above one group's measured value. This design may miss by another amount.", "quench_ps": 13.8, "partly_crystallised": false, "strongest_bragg_peak_of_the_cations": 0.247, "barriers_ev": {"electrons": 2.145, "holes": 1.458}, "r2scan_gap_at_one_k_point_ev": 2.011, "largest_force_left_ev_angstrom": 0.047, "structure_from_learned_potential": {"lattice_angstrom": [[9.567, 5.524, 0.0], [-9.567, 5.524, 0.0], [0.0, 0.0, 48.525]], "sites_fractional": [["Ga", 0.0039, 0.5, 0.5772], ["Ga", 0.1715, 0.8298, 0.5807], ["Ga", 0.0095, 0.9966, 0.5771], ["Ga", 0.1681, 0.3377, 0.5791], ["Ga", 0.3411, 0.6699, 0.5783], ["Ga", 0.3442, 0.1712, 0.5796], ["Ga", 0.502, 0.5009, 0.5763], ["Ga", 0.6778, 0.8363, 0.5781], ["Ga", 0.5032, 0.9987, 0.5752], ["Ga", 0.6734, 0.3299, 0.5751], ["Ga", 0.8393, 0.6636, 0.5794], ["Ga", 0.8373, 0.1634, 0.5774], ["N", 0.1714, 0.6651, 0.565], ["N", 0.3325, 0.0, 0.5653], ["N", 0.176, 0.1723, 0.5672], ["N", 0.3346, 0.5006, 0.5647], ["N", 0.5101, 0.8345, 0.5646], ["N", 0.5071, 0.3355, 0.5644], ["N", 0.6731, 0.6667, 0.5659], ["N", 0.8442, 0.0006, 0.5641], ["N", 0.6726, 0.1646, 0.5631], ["N", 0.8366, 0.4995, 0.5646], ["N", 0.0048, 0.8259, 0.5647], ["N", 0.0013, 0.3322, 0.5648], ["Ga", 0.1674, 0.6671, 0.525], ["Ga", 0.3317, 0.9996, 0.525], ["Ga", 0.1683, 0.168, 0.5255], ["Ga", 0.3326, 0.5002, 0.5247], ["Ga", 0.5014, 0.8329, 0.5245], ["Ga", 0.5002, 0.3331, 0.5243], ["Ga", 0.6683, 0.6672, 0.525], ["Ga", 0.8346, 0.0001, 0.5244], ["Ga", 0.6678, 0.1662, 0.5237], ["Ga", 0.8342, 0.5008, 0.5244], ["Ga", 0.0009, 0.8316, 0.5249], ["Ga", 0.0, 0.3331, 0.5247], ["N", 0.0, 0.5, 0.5115], ["N", 0.1667, 0.8333, 0.5115], ["N", 0.0, 0.0, 0.5115], ["N", 0.1667, 0.3333, 0.5115], ["N", 0.3333, 0.6667, 0.5115], ["N", 0.3333, 0.1667, 0.5115], ["N", 0.5, 0.5, 0.5115], ["N", 0.6667, 0.8333, 0.5115], ["N", 0.5, 0.0, 0.5115], ["N", 0.6667, 0.3333, 0.5115], ["N", 0.8333, 0.6667, 0.5115], ["N", 0.8333, 0.1667, 0.5115], ["Ga", 0.0, 0.5, 0.4712], ["Ga", 0.1667, 0.8333, 0.4712], ["Ga", 0.0, 0.0, 0.4712], ["Ga", 0.1667, 0.3333, 0.4712], ["Ga", 0.3333, 0.6667, 0.4712], ["Ga", 0.3333, 0.1667, 0.4712], ["Ga", 0.5, 0.5, 0.4712], ["Ga", 0.6667, 0.8333, 0.4712], ["Ga", 0.5, 0.0, 0.4712], ["Ga", 0.6667, 0.3333, 0.4712], ["Ga", 0.8333, 0.6667, 0.4712], ["Ga", 0.8333, 0.1667, 0.4712], ["N", 0.1667, 0.6667, 0.458], ["N", 0.3333, 1.0, 0.458], ["N", 0.1667, 0.1667, 0.458], ["N", 0.3333, 0.5, 0.458], ["N", 0.5, 0.8333, 0.458], ["N", 0.5, 0.3333, 0.458], ["N", 0.6667, 0.6667, 0.458], ["N", 0.8333, 1.0, 0.458], ["N", 0.6667, 0.1667, 0.458], ["N", 0.8333, 0.5, 0.458], ["N", 0.0, 0.8333, 0.458], ["N", 1.0, 0.3333, 0.458], ["Ga", 0.1667, 0.6667, 0.4176], ["Ga", 0.3333, 1.0, 0.4176], ["Ga", 0.1667, 0.1667, 0.4176], ["Ga", 0.3333, 0.5, 0.4176], ["Ga", 0.5, 0.8333, 0.4176], ["Ga", 0.5, 0.3333, 0.4176], ["Ga", 0.6667, 0.6667, 0.4176], ["Ga", 0.8333, 1.0, 0.4176], ["Ga", 0.6667, 0.1667, 0.4176], ["Ga", 0.8333, 0.5, 0.4176], ["Ga", 0.0, 0.8333, 0.4176], ["Ga", 1.0, 0.3333, 0.4176], ["N", 0.0, 0.5, 0.4045], ["N", 0.1667, 0.8333, 0.4045], ["N", 0.0, 0.0, 0.4045], ["N", 0.1667, 0.3333, 0.4045], ["N", 0.3333, 0.6667, 0.4045], ["N", 0.3333, 0.1667, 0.4045], ["N", 0.5, 0.5, 0.4045], ["N", 0.6667, 0.8333, 0.4045], ["N", 0.5, 0.0, 0.4045], ["N", 0.6667, 0.3333, 0.4045], ["N", 0.8333, 0.6667, 0.4045], ["N", 0.8333, 0.1667, 0.4045], ["Ga", 0.0, 0.5, 0.3641], ["Ga", 0.1667, 0.8333, 0.3641], ["Ga", 0.0, 0.0, 0.3641], ["Ga", 0.1667, 0.3333, 0.3641], ["Ga", 0.3333, 0.6667, 0.3641], ["Ga", 0.3333, 0.1667, 0.3641], ["Ga", 0.5, 0.5, 0.3641], ["Ga", 0.6667, 0.8333, 0.3641], ["Ga", 0.5, 0.0, 0.3641], ["Ga", 0.6667, 0.3333, 0.3641], ["Ga", 0.8333, 0.6667, 0.3641], ["Ga", 0.8333, 0.1667, 0.3641], ["N", 0.1667, 0.6667, 0.3509], ["N", 0.3333, 1.0, 0.3509], ["N", 0.1667, 0.1667, 0.3509], ["N", 0.3333, 0.5, 0.3509], ["N", 0.5, 0.8333, 0.3509], ["N", 0.5, 0.3333, 0.3509], ["N", 0.6667, 0.6667, 0.3509], ["N", 0.8333, 1.0, 0.3509], ["N", 0.6667, 0.1667, 0.3509], ["N", 0.8333, 0.5, 0.3509], ["N", 0.0, 0.8333, 0.3509], ["N", 1.0, 0.3333, 0.3509], ["H", 0.3333, 1.0, 0.3299], ["H", 0.1667, 0.1667, 0.3299], ["H", 0.3333, 0.5, 0.3299], ["H", 0.5, 0.8333, 0.3299], ["H", 0.6667, 0.6667, 0.3299], ["H", 0.6667, 0.1667, 0.3299], ["H", 0.8333, 0.5, 0.3299], ["H", 0.0, 0.8333, 0.3299], ["H", 1.0, 0.3333, 0.3299], ["Ga", 0.0046, 0.5021, 0.0011], ["Ga", 0.1661, 0.8384, 0.0001], ["Ga", 0.0036, 0.0056, 0.0011], ["Ga", 0.1589, 0.329, 0.0014], ["Ga", 0.3305, 0.6716, 0.0012], ["Ga", 0.3433, 0.1878, 0.0016], ["Ga", 0.4905, 0.4882, 0.0008], ["Ga", 0.6664, 0.8342, 0.9999], ["Ga", 0.5005, 0.0059, 0.9997], ["Ga", 0.6756, 0.3353, 0.0023], ["Ga", 0.8338, 0.6693, 0.0005], ["Ga", 0.8388, 0.1697, 0.9945], ["N", 0.1668, 0.6731, 0.0145], ["N", 0.3342, 0.0106, 0.0125], ["N", 0.1709, 0.1676, 0.0145], ["N", 0.3278, 0.5011, 0.0126], ["N", 0.501, 0.8365, 0.0124], ["N", 0.5128, 0.3376, 0.0158], ["N", 0.6586, 0.6614, 0.0122], ["N", 0.8344, 0.0025, 0.012], ["N", 0.671, 0.1649, 0.0125], ["N", 0.8395, 0.5068, 0.0134], ["N", 0.0001, 0.8375, 0.0136], ["N", 0.9935, 0.3313, 0.0143], ["Ga", 0.1662, 0.6672, 0.054], ["Ga", 0.3336, 0.0015, 0.0531], ["Ga", 0.1672, 0.1663, 0.0543], ["Ga", 0.3322, 0.5, 0.0534], ["Ga", 0.5005, 0.8341, 0.0532], ["Ga", 0.5017, 0.3335, 0.0549], ["Ga", 0.6655, 0.6658, 0.0531], ["Ga", 0.8337, 0.002, 0.0526], ["Ga", 0.6683, 0.1659, 0.0528], ["Ga", 0.8347, 0.5013, 0.0536], ["Ga", 0.0005, 0.834, 0.0536], ["Ga", 0.9976, 0.3319, 0.0535], ["N", 0.0, 0.5, 0.0667], ["N", 0.1667, 0.8333, 0.0667], ["N", 0.0, 0.0, 0.0667], ["N", 0.1667, 0.3333, 0.0667], ["N", 0.3333, 0.6667, 0.0667], ["N", 0.3333, 0.1667, 0.0667], ["N", 0.5, 0.5, 0.0667], ["N", 0.6667, 0.8333, 0.0667], ["N", 0.5, 0.0, 0.0667], ["N", 0.6667, 0.3333, 0.0667], ["N", 0.8333, 0.6667, 0.0667], ["N", 0.8333, 0.1667, 0.0667], ["Ga", 0.0, 0.5, 0.107], ["Ga", 0.1667, 0.8333, 0.107], ["Ga", 0.0, 0.0, 0.107], ["Ga", 0.1667, 0.3333, 0.107], ["Ga", 0.3333, 0.6667, 0.107], ["Ga", 0.3333, 0.1667, 0.107], ["Ga", 0.5, 0.5, 0.107], ["Ga", 0.6667, 0.8333, 0.107], ["Ga", 0.5, 0.0, 0.107], ["Ga", 0.6667, 0.3333, 0.107], ["Ga", 0.8333, 0.6667, 0.107], ["Ga", 0.8333, 0.1667, 0.107], ["N", 0.1667, 0.6667, 0.1202], ["N", 0.3333, 1.0, 0.1202], ["N", 0.1667, 0.1667, 0.1202], ["N", 0.3333, 0.5, 0.1202], ["N", 0.5, 0.8333, 0.1202], ["N", 0.5, 0.3333, 0.1202], ["N", 0.6667, 0.6667, 0.1202], ["N", 0.8333, 1.0, 0.1202], ["N", 0.6667, 0.1667, 0.1202], ["N", 0.8333, 0.5, 0.1202], ["N", 0.0, 0.8333, 0.1202], ["N", 1.0, 0.3333, 0.1202], ["Ga", 0.1667, 0.6667, 0.1606], ["Ga", 0.3333, 1.0, 0.1606], ["Ga", 0.1667, 0.1667, 0.1606], ["Ga", 0.3333, 0.5, 0.1606], ["Ga", 0.5, 0.8333, 0.1606], ["Ga", 0.5, 0.3333, 0.1606], ["Ga", 0.6667, 0.6667, 0.1606], ["Ga", 0.8333, 1.0, 0.1606], ["Ga", 0.6667, 0.1667, 0.1606], ["Ga", 0.8333, 0.5, 0.1606], ["Ga", 0.0, 0.8333, 0.1606], ["Ga", 1.0, 0.3333, 0.1606], ["N", 0.0, 0.5, 0.1738], ["N", 0.1667, 0.8333, 0.1738], ["N", 0.0, 0.0, 0.1738], ["N", 0.1667, 0.3333, 0.1738], ["N", 0.3333, 0.6667, 0.1738], ["N", 0.3333, 0.1667, 0.1738], ["N", 0.5, 0.5, 0.1738], ["N", 0.6667, 0.8333, 0.1738], ["N", 0.5, 0.0, 0.1738], ["N", 0.6667, 0.3333, 0.1738], ["N", 0.8333, 0.6667, 0.1738], ["N", 0.8333, 0.1667, 0.1738], ["Ga", 0.0, 0.5, 0.2141], ["Ga", 0.1667, 0.8333, 0.2141], ["Ga", 0.0, 0.0, 0.2141], ["Ga", 0.1667, 0.3333, 0.2141], ["Ga", 0.3333, 0.6667, 0.2141], ["Ga", 0.3333, 0.1667, 0.2141], ["Ga", 0.5, 0.5, 0.2141], ["Ga", 0.6667, 0.8333, 0.2141], ["Ga", 0.5, 0.0, 0.2141], ["Ga", 0.6667, 0.3333, 0.2141], ["Ga", 0.8333, 0.6667, 0.2141], ["Ga", 0.8333, 0.1667, 0.2141], ["N", 0.1667, 0.6667, 0.2273], ["N", 0.3333, 1.0, 0.2273], ["N", 0.1667, 0.1667, 0.2273], ["N", 0.3333, 0.5, 0.2273], ["N", 0.5, 0.8333, 0.2273], ["N", 0.5, 0.3333, 0.2273], ["N", 0.6667, 0.6667, 0.2273], ["N", 0.8333, 1.0, 0.2273], ["N", 0.6667, 0.1667, 0.2273], ["N", 0.8333, 0.5, 0.2273], ["N", 0.0, 0.8333, 0.2273], ["N", 1.0, 0.3333, 0.2273], ["H", 0.3333, 1.0, 0.2483], ["H", 0.1667, 0.1667, 0.2483], ["H", 0.3333, 0.5, 0.2483], ["H", 0.5, 0.8333, 0.2483], ["H", 0.6667, 0.6667, 0.2483], ["H", 0.6667, 0.1667, 0.2483], ["H", 0.8333, 0.5, 0.2483], ["H", 0.0, 0.8333, 0.2483], ["H", 1.0, 0.3333, 0.2483], ["O", 0.97, 0.1534, 0.9205], ["O", 0.4593, 0.527, 0.6746], ["Si", 0.8302, 0.1663, 0.9255], ["O", 0.0366, 0.9563, 0.6126], ["Ta", 0.7933, 0.4307, 0.8275], ["O", 0.0329, 0.4781, 0.9651], ["O", 0.8743, 0.5611, 0.6746], ["Si", 0.5299, 0.1689, 0.6264], ["O", 0.3849, 0.3506, 0.9729], ["O", 0.7238, 0.7102, 0.7754], ["O", 0.2512, 0.7606, 0.8197], ["O", 0.9719, 0.0559, 0.7639], ["O", 0.0978, 0.6697, 0.8704], ["Ta", 0.5947, 0.7732, 0.9217], ["O", 0.261, 0.9777, 0.7903], ["Si", 0.9226, 0.0474, 0.7965], ["O", 0.5805, 0.7214, 0.8849], ["O", 0.717, 0.0506, 0.9034], ["O", 0.4671, 0.4993, 0.7903], ["Si", 0.2173, 0.2672, 0.6873], ["O", 0.8542, 0.0519, 0.7144], ["Si", 0.4381, 0.0932, 0.8919], ["O", 0.6962, 0.3424, 0.965], ["O", 0.879, 0.1418, 0.8574], ["O", 0.3705, 0.3973, 0.8938], ["O", 0.365, 0.7044, 0.6149], ["O", 0.1362, 0.3483, 0.6763], ["Ta", 0.5375, 0.6641, 0.7686], ["O", 0.6119, 0.4175, 0.8236], ["O", 0.8535, 0.5459, 0.9177], ["O", 0.1741, 0.6032, 0.6525], ["O", 0.1602, 0.2029, 0.8679], ["O", 0.4954, 0.6039, 0.9388], ["O", 0.647, 0.9778, 0.6537], ["Ta", 0.9985, 0.0015, 0.7289], ["O", 0.6251, 0.8485, 0.7449], ["O", 0.7345, 0.8634, 0.6151], ["O", 0.1711, 0.8368, 0.9625], ["O", 0.8314, 0.4689, 0.8665], ["O", 0.1076, 0.1204, 0.7005], ["Ta", 0.0723, 0.4127, 0.6463], ["O", 0.8943, 0.0051, 0.6528], ["Si", 0.2779, 0.7499, 0.6349], ["Si", 0.1709, 0.5503, 0.9467], ["O", 0.4632, 0.83, 0.9215], ["O", 0.5776, 0.2044, 0.9085], ["O", 0.8421, 0.7044, 0.9636], ["Si", 0.157, 0.887, 0.7654], ["O", 0.6401, 0.535, 0.7089], ["Ta", 0.6783, 0.0687, 0.8641], ["O", 0.8939, 0.898, 0.8083], ["Si", 0.7731, 0.0055, 0.6338], ["O", 0.1441, 0.3631, 0.6166], ["Ta", 0.6819, 0.0104, 0.7272], ["Ta", 0.1686, 0.5932, 0.8427], ["O", 0.4584, 0.9867, 0.9628], ["Si", 0.5269, 0.7292, 0.8541], ["O", 0.9923, 0.825, 0.6697], ["Ta", 0.3599, 0.8699, 0.7914], ["O", 0.8445, 0.6256, 0.8138], ["O", 0.2249, 0.4449, 0.9374], ["Si", 0.0671, 0.1466, 0.9443], ["O", 0.798, 0.8267, 0.9183], ["Si", 0.8399, 0.8336, 0.95], ["O", 0.4168, 0.2167, 0.6172], ["Ta", 0.4595, 0.4082, 0.6461], ["O", 0.3818, 0.1771, 0.8739], ["Si", 0.5201, 0.9873, 0.6675], ["Ta", 0.8218, 0.4668, 0.64], ["Ta", 0.8108, 0.6753, 0.6912], ["O", 0.6165, 0.8951, 0.8452], ["Ta", 0.062, 0.2688, 0.8478], ["O", 0.4719, 0.4958, 0.6137], ["O", 0.5378, 0.0347, 0.7953], ["O", 0.3616, 0.6687, 0.8556], ["O", 0.9725, 0.4865, 0.6151], ["O", 0.3031, 0.681, 0.9634], ["O", 0.5488, 0.9923, 0.7005], ["O", 0.8453, 0.6475, 0.6191], ["O", 0.7298, 0.7182, 0.6636], ["O", 0.7014, 0.8445, 0.9617], ["O", 0.484, 0.008, 0.8718], ["Si", 0.3304, 0.2869, 0.8691], ["O", 0.7612, 0.306, 0.7956], ["O", 0.3187, 0.9819, 0.9127], ["O", 0.1891, 0.8039, 0.6176], ["O", 0.3717, 0.8566, 0.6592], ["O", 0.1527, 0.9787, 0.7396], ["O", 0.6286, 0.4178, 0.6522], ["O", 0.8824, 0.3478, 0.6571], ["O", 0.5053, 0.0298, 0.6117], ["O", 0.1497, 0.632, 0.9209], ["O", 0.9941, 0.7874, 0.7733], ["O", 0.0592, 0.2258, 0.9713], ["O", 0.061, 0.4214, 0.8726], ["O", 0.5313, 0.1366, 0.6589], ["Si", 0.8648, 0.7499, 0.7946], ["O", 0.7008, 0.1433, 0.7529], ["Ta", 0.6972, 0.3731, 0.9284], ["O", 0.1796, 0.4378, 0.8278], ["O", 0.8566, 0.3205, 0.9153], ["O", 0.7877, 0.069, 0.7959], ["O", 0.8314, 0.142, 0.6149], ["O", 0.5559, 0.4158, 0.9281], ["Ta", 0.9768, 0.5197, 0.8932], ["Si", 0.5081, 0.4788, 0.8223], ["Si", 0.7002, 0.1462, 0.7873], ["O", 0.2446, 0.8041, 0.7584], ["O", 0.4411, 0.7458, 0.7842], ["O", 0.0433, 0.1737, 0.8135], ["O", 0.4632, 0.585, 0.7335], ["O", 0.5683, 0.6376, 0.834], ["O", 0.3396, 0.3446, 0.7107], ["O", 0.6824, 0.3049, 0.6145], ["Si", 0.4771, 0.4996, 0.7078], ["O", 0.8791, 0.8131, 0.7198], ["O", 0.2923, 0.2518, 0.6597], ["O", 0.7035, 0.2246, 0.8452], ["O", 0.3758, 0.3666, 0.8399], ["Ta", 0.9078, 0.848, 0.6397], ["Ta", 0.3201, 0.8609, 0.9401], ["Ta", 0.3718, 0.3977, 0.9331], ["O", 0.9882, 0.9811, 0.9585], ["O", 0.7843, 0.1384, 0.9575], ["O", 0.991, 0.5066, 0.8232], ["O", 0.2222, 0.1967, 0.9336]]}, "structure_after_r2scan": {"lattice_angstrom": [[9.567, 5.524, 0.0], [-9.567, 5.524, 0.0], [0.0, 0.0, 48.525]], "sites_fractional": [["Ga", 0.999, 0.4987, 0.5773], ["Ga", 0.167, 0.8281, 0.5804], ["Ga", 0.0046, 0.9955, 0.5775], ["Ga", 0.1639, 0.3371, 0.5792], ["Ga", 0.3364, 0.6687, 0.5784], ["Ga", 0.3389, 0.1695, 0.5791], ["Ga", 0.4977, 0.5, 0.5761], ["Ga", 0.6725, 0.835, 0.5779], ["Ga", 0.499, 0.998, 0.5752], ["Ga", 0.6688, 0.3289, 0.575], ["Ga", 0.8352, 0.663, 0.5794], ["Ga", 0.8328, 0.1619, 0.5777], ["N", 0.167, 0.6635, 0.5649], ["N", 0.3284, 0.9987, 0.5651], ["N", 0.1712, 0.1709, 0.5672], ["N", 0.3305, 0.5, 0.5646], ["N", 0.5054, 0.8336, 0.5646], ["N", 0.5029, 0.3344, 0.5643], ["N", 0.6693, 0.666, 0.5658], ["N", 0.84, 0.9995, 0.5642], ["N", 0.6689, 0.1639, 0.5632], ["N", 0.8323, 0.4986, 0.5646], ["N", 0.0012, 0.8256, 0.5649], ["N", 0.9968, 0.3309, 0.5648], ["Ga", 0.1669, 0.6668, 0.525], ["Ga", 0.3312, 0.9994, 0.5249], ["Ga", 0.1676, 0.1678, 0.5256], ["Ga", 0.332, 0.5001, 0.5246], ["Ga", 0.5008, 0.8329, 0.5245], ["Ga", 0.4999, 0.3331, 0.5242], ["Ga", 0.668, 0.6672, 0.525], ["Ga", 0.8343, 0.0001, 0.5245], ["Ga", 0.6675, 0.1662, 0.5237], ["Ga", 0.8338, 0.5008, 0.5244], ["Ga", 0.0005, 0.8316, 0.525], ["Ga", 0.9995, 0.333, 0.5248], ["N", 0.0, 0.5, 0.5115], ["N", 0.1667, 0.8333, 0.5115], ["N", 0.0, 0.0, 0.5115], ["N", 0.1667, 0.3333, 0.5115], ["N", 0.3333, 0.6667, 0.5115], ["N", 0.3333, 0.1667, 0.5115], ["N", 0.5, 0.5, 0.5115], ["N", 0.6667, 0.8333, 0.5115], ["N", 0.5, 0.0, 0.5115], ["N", 0.6667, 0.3333, 0.5115], ["N", 0.8333, 0.6667, 0.5115], ["N", 0.8333, 0.1667, 0.5115], ["Ga", 0.0, 0.5, 0.4712], ["Ga", 0.1667, 0.8333, 0.4712], ["Ga", 0.0, 0.0, 0.4712], ["Ga", 0.1667, 0.3333, 0.4712], ["Ga", 0.3333, 0.6667, 0.4712], ["Ga", 0.3333, 0.1667, 0.4712], ["Ga", 0.5, 0.5, 0.4712], ["Ga", 0.6667, 0.8333, 0.4712], ["Ga", 0.5, 0.0, 0.4712], ["Ga", 0.6667, 0.3333, 0.4712], ["Ga", 0.8333, 0.6667, 0.4712], ["Ga", 0.8333, 0.1667, 0.4712], ["N", 0.1667, 0.6667, 0.458], ["N", 0.3333, 1.0, 0.458], ["N", 0.1667, 0.1667, 0.458], ["N", 0.3333, 0.5, 0.458], ["N", 0.5, 0.8333, 0.458], ["N", 0.5, 0.3333, 0.458], ["N", 0.6667, 0.6667, 0.458], ["N", 0.8333, 1.0, 0.458], ["N", 0.6667, 0.1667, 0.458], ["N", 0.8333, 0.5, 0.458], ["N", 0.0, 0.8333, 0.458], ["N", 1.0, 0.3333, 0.458], ["Ga", 0.1667, 0.6667, 0.4176], ["Ga", 0.3333, 1.0, 0.4176], ["Ga", 0.1667, 0.1667, 0.4176], ["Ga", 0.3333, 0.5, 0.4176], ["Ga", 0.5, 0.8333, 0.4176], ["Ga", 0.5, 0.3333, 0.4176], ["Ga", 0.6667, 0.6667, 0.4176], ["Ga", 0.8333, 1.0, 0.4176], ["Ga", 0.6667, 0.1667, 0.4176], ["Ga", 0.8333, 0.5, 0.4176], ["Ga", 0.0, 0.8333, 0.4176], ["Ga", 1.0, 0.3333, 0.4176], ["N", 0.0, 0.5, 0.4045], ["N", 0.1667, 0.8333, 0.4045], ["N", 0.0, 0.0, 0.4045], ["N", 0.1667, 0.3333, 0.4045], ["N", 0.3333, 0.6667, 0.4045], ["N", 0.3333, 0.1667, 0.4045], ["N", 0.5, 0.5, 0.4045], ["N", 0.6667, 0.8333, 0.4045], ["N", 0.5, 0.0, 0.4045], ["N", 0.6667, 0.3333, 0.4045], ["N", 0.8333, 0.6667, 0.4045], ["N", 0.8333, 0.1667, 0.4045], ["Ga", 0.0, 0.5, 0.3641], ["Ga", 0.1667, 0.8333, 0.3641], ["Ga", 0.0, 0.0, 0.3641], ["Ga", 0.1667, 0.3333, 0.3641], ["Ga", 0.3333, 0.6667, 0.3641], ["Ga", 0.3333, 0.1667, 0.3641], ["Ga", 0.5, 0.5, 0.3641], ["Ga", 0.6667, 0.8333, 0.3641], ["Ga", 0.5, 0.0, 0.3641], ["Ga", 0.6667, 0.3333, 0.3641], ["Ga", 0.8333, 0.6667, 0.3641], ["Ga", 0.8333, 0.1667, 0.3641], ["N", 0.1667, 0.6667, 0.3509], ["N", 0.3333, 1.0, 0.3509], ["N", 0.1667, 0.1667, 0.3509], ["N", 0.3333, 0.5, 0.3509], ["N", 0.5, 0.8333, 0.3509], ["N", 0.5, 0.3333, 0.3509], ["N", 0.6667, 0.6667, 0.3509], ["N", 0.8333, 1.0, 0.3509], ["N", 0.6667, 0.1667, 0.3509], ["N", 0.8333, 0.5, 0.3509], ["N", 0.0, 0.8333, 0.3509], ["N", 1.0, 0.3333, 0.3509], ["H", 0.3333, 1.0, 0.3299], ["H", 0.1667, 0.1667, 0.3299], ["H", 0.3333, 0.5, 0.3299], ["H", 0.5, 0.8333, 0.3299], ["H", 0.6667, 0.6667, 0.3299], ["H", 0.6667, 0.1667, 0.3299], ["H", 0.8333, 0.5, 0.3299], ["H", 0.0, 0.8333, 0.3299], ["H", 1.0, 0.3333, 0.3299], ["Ga", 0.0019, 0.5009, 0.0015], ["Ga", 0.164, 0.8376, 0.0005], ["Ga", 0.0011, 0.0059, 0.0006], ["Ga", 0.1565, 0.3263, 0.001], ["Ga", 0.3267, 0.6697, 0.0004], ["Ga", 0.3417, 0.1863, 0.0015], ["Ga", 0.4882, 0.4864, 0.0007], ["Ga", 0.664, 0.8325, 0.9998], ["Ga", 0.4996, 0.0065, 0.0004], ["Ga", 0.6735, 0.3352, 0.002], ["Ga", 0.8315, 0.6679, 0.0004], ["Ga", 0.8373, 0.168, 0.9941], ["N", 0.165, 0.6723, 0.0145], ["N", 0.3327, 0.0096, 0.0128], ["N", 0.1695, 0.1663, 0.0146], ["N", 0.3255, 0.5002, 0.0122], ["N", 0.498, 0.835, 0.012], ["N", 0.511, 0.3368, 0.0159], ["N", 0.6568, 0.6603, 0.0122], ["N", 0.8315, 0.0008, 0.012], ["N", 0.6708, 0.1658, 0.0125], ["N", 0.8374, 0.506, 0.0135], ["N", 0.9977, 0.8374, 0.0134], ["N", 0.9925, 0.3302, 0.0143], ["Ga", 0.166, 0.6672, 0.0539], ["Ga", 0.3332, 0.0015, 0.0531], ["Ga", 0.1669, 0.1661, 0.0542], ["Ga", 0.3317, 0.5, 0.0532], ["Ga", 0.4999, 0.8336, 0.053], ["Ga", 0.5016, 0.3335, 0.0549], ["Ga", 0.6652, 0.6656, 0.053], ["Ga", 0.8333, 0.0018, 0.0525], ["Ga", 0.6685, 0.1664, 0.0527], ["Ga", 0.8343, 0.5011, 0.0536], ["Ga", 0.0001, 0.8341, 0.0534], ["Ga", 0.9975, 0.3317, 0.0534], ["N", 0.0, 0.5, 0.0667], ["N", 0.1667, 0.8333, 0.0667], ["N", 0.0, 0.0, 0.0667], ["N", 0.1667, 0.3333, 0.0667], ["N", 0.3333, 0.6667, 0.0667], ["N", 0.3333, 0.1667, 0.0667], ["N", 0.5, 0.5, 0.0667], ["N", 0.6667, 0.8333, 0.0667], ["N", 0.5, 0.0, 0.0667], ["N", 0.6667, 0.3333, 0.0667], ["N", 0.8333, 0.6667, 0.0667], ["N", 0.8333, 0.1667, 0.0667], ["Ga", 0.0, 0.5, 0.107], ["Ga", 0.1667, 0.8333, 0.107], ["Ga", 0.0, 0.0, 0.107], ["Ga", 0.1667, 0.3333, 0.107], ["Ga", 0.3333, 0.6667, 0.107], ["Ga", 0.3333, 0.1667, 0.107], ["Ga", 0.5, 0.5, 0.107], ["Ga", 0.6667, 0.8333, 0.107], ["Ga", 0.5, 0.0, 0.107], ["Ga", 0.6667, 0.3333, 0.107], ["Ga", 0.8333, 0.6667, 0.107], ["Ga", 0.8333, 0.1667, 0.107], ["N", 0.1667, 0.6667, 0.1202], ["N", 0.3333, 1.0, 0.1202], ["N", 0.1667, 0.1667, 0.1202], ["N", 0.3333, 0.5, 0.1202], ["N", 0.5, 0.8333, 0.1202], ["N", 0.5, 0.3333, 0.1202], ["N", 0.6667, 0.6667, 0.1202], ["N", 0.8333, 1.0, 0.1202], ["N", 0.6667, 0.1667, 0.1202], ["N", 0.8333, 0.5, 0.1202], ["N", 0.0, 0.8333, 0.1202], ["N", 1.0, 0.3333, 0.1202], ["Ga", 0.1667, 0.6667, 0.1606], ["Ga", 0.3333, 1.0, 0.1606], ["Ga", 0.1667, 0.1667, 0.1606], ["Ga", 0.3333, 0.5, 0.1606], ["Ga", 0.5, 0.8333, 0.1606], ["Ga", 0.5, 0.3333, 0.1606], ["Ga", 0.6667, 0.6667, 0.1606], ["Ga", 0.8333, 1.0, 0.1606], ["Ga", 0.6667, 0.1667, 0.1606], ["Ga", 0.8333, 0.5, 0.1606], ["Ga", 0.0, 0.8333, 0.1606], ["Ga", 1.0, 0.3333, 0.1606], ["N", 0.0, 0.5, 0.1738], ["N", 0.1667, 0.8333, 0.1738], ["N", 0.0, 0.0, 0.1738], ["N", 0.1667, 0.3333, 0.1738], ["N", 0.3333, 0.6667, 0.1738], ["N", 0.3333, 0.1667, 0.1738], ["N", 0.5, 0.5, 0.1738], ["N", 0.6667, 0.8333, 0.1738], ["N", 0.5, 0.0, 0.1738], ["N", 0.6667, 0.3333, 0.1738], ["N", 0.8333, 0.6667, 0.1738], ["N", 0.8333, 0.1667, 0.1738], ["Ga", 0.0, 0.5, 0.2141], ["Ga", 0.1667, 0.8333, 0.2141], ["Ga", 0.0, 0.0, 0.2141], ["Ga", 0.1667, 0.3333, 0.2141], ["Ga", 0.3333, 0.6667, 0.2141], ["Ga", 0.3333, 0.1667, 0.2141], ["Ga", 0.5, 0.5, 0.2141], ["Ga", 0.6667, 0.8333, 0.2141], ["Ga", 0.5, 0.0, 0.2141], ["Ga", 0.6667, 0.3333, 0.2141], ["Ga", 0.8333, 0.6667, 0.2141], ["Ga", 0.8333, 0.1667, 0.2141], ["N", 0.1667, 0.6667, 0.2273], ["N", 0.3333, 1.0, 0.2273], ["N", 0.1667, 0.1667, 0.2273], ["N", 0.3333, 0.5, 0.2273], ["N", 0.5, 0.8333, 0.2273], ["N", 0.5, 0.3333, 0.2273], ["N", 0.6667, 0.6667, 0.2273], ["N", 0.8333, 1.0, 0.2273], ["N", 0.6667, 0.1667, 0.2273], ["N", 0.8333, 0.5, 0.2273], ["N", 0.0, 0.8333, 0.2273], ["N", 1.0, 0.3333, 0.2273], ["H", 0.3333, 1.0, 0.2483], ["H", 0.1667, 0.1667, 0.2483], ["H", 0.3333, 0.5, 0.2483], ["H", 0.5, 0.8333, 0.2483], ["H", 0.6667, 0.6667, 0.2483], ["H", 0.6667, 0.1667, 0.2483], ["H", 0.8333, 0.5, 0.2483], ["H", 0.0, 0.8333, 0.2483], ["H", 1.0, 0.3333, 0.2483], ["O", 0.9607, 0.1477, 0.9207], ["O", 0.437, 0.5165, 0.6736], ["Si", 0.8185, 0.1572, 0.9251], ["O", 0.019, 0.9524, 0.6133], ["Ta", 0.7712, 0.4166, 0.8267], ["O", 0.0238, 0.4759, 0.9654], ["O", 0.8577, 0.5545, 0.6745], ["Si", 0.5184, 0.166, 0.6262], ["O", 0.381, 0.3463, 0.973], ["O", 0.6969, 0.6895, 0.7737], ["O", 0.2321, 0.7478, 0.8185], ["O", 0.9484, 0.0396, 0.7627], ["O", 0.0809, 0.655, 0.8685], ["Ta", 0.5861, 0.7652, 0.9208], ["O", 0.2354, 0.9607, 0.7883], ["Si", 0.9003, 0.0304, 0.7953], ["O", 0.559, 0.7097, 0.8843], ["O", 0.7067, 0.0406, 0.9029], ["O", 0.4427, 0.4855, 0.79], ["Si", 0.1966, 0.2542, 0.686], ["O", 0.832, 0.0384, 0.713], ["Si", 0.4285, 0.0879, 0.8916], ["O", 0.689, 0.3427, 0.9647], ["O", 0.8643, 0.1275, 0.8568], ["O", 0.3514, 0.3874, 0.8941], ["O", 0.3547, 0.7025, 0.615], ["O", 0.1163, 0.3374, 0.6757], ["Ta", 0.5114, 0.6478, 0.7672], ["O", 0.5866, 0.3985, 0.8231], ["O", 0.8431, 0.5386, 0.9161], ["O", 0.1618, 0.597, 0.6524], ["O", 0.1432, 0.19, 0.8678], ["O", 0.4857, 0.5974, 0.9386], ["O", 0.6306, 0.9733, 0.6537], ["Ta", 0.9754, 0.988, 0.7274], ["O", 0.6032, 0.8369, 0.7445], ["O", 0.7172, 0.8581, 0.6153], ["O", 0.1702, 0.8372, 0.9629], ["O", 0.8115, 0.4506, 0.8654], ["O", 0.0874, 0.1071, 0.6991], ["Ta", 0.0582, 0.4068, 0.6456], ["O", 0.8753, 0.9974, 0.6534], ["Si", 0.2641, 0.7441, 0.6348], ["Si", 0.1593, 0.5432, 0.9463], ["O", 0.459, 0.8282, 0.9227], ["O", 0.568, 0.1968, 0.9084], ["O", 0.8345, 0.6964, 0.9634], ["Si", 0.1302, 0.8663, 0.7637], ["O", 0.6149, 0.5212, 0.7081], ["Ta", 0.6639, 0.0546, 0.8632], ["O", 0.864, 0.8782, 0.8067], ["Si", 0.7569, 0.9999, 0.634], ["O", 0.1373, 0.3609, 0.6165], ["Ta", 0.6613, 0.9981, 0.7264], ["Ta", 0.1476, 0.5763, 0.8403], ["O", 0.4598, 0.9954, 0.9632], ["Si", 0.5071, 0.7142, 0.853], ["O", 0.9715, 0.8178, 0.6704], ["Ta", 0.3365, 0.8557, 0.7898], ["O", 0.8166, 0.6092, 0.813], ["O", 0.2156, 0.4359, 0.9401], ["Si", 0.0566, 0.1376, 0.9443], ["O", 0.787, 0.8158, 0.9178], ["Si", 0.8305, 0.8243, 0.9494], ["O", 0.4043, 0.2122, 0.617], ["Ta", 0.4428, 0.3991, 0.6452], ["O", 0.3711, 0.1726, 0.8741], ["Si", 0.5031, 0.9826, 0.6674], ["Ta", 0.8082, 0.4627, 0.6399], ["Ta", 0.7864, 0.6626, 0.691], ["O", 0.5956, 0.8798, 0.8441], ["Ta", 0.0464, 0.2524, 0.8461], ["O", 0.4629, 0.4925, 0.6133], ["O", 0.5164, 0.0195, 0.7937], ["O", 0.3409, 0.6486, 0.8535], ["O", 0.9612, 0.4818, 0.615], ["O", 0.2914, 0.6787, 0.9625], ["O", 0.5272, 0.9843, 0.7003], ["O", 0.833, 0.6429, 0.619], ["O", 0.7097, 0.7094, 0.6631], ["O", 0.694, 0.8364, 0.9616], ["O", 0.4719, 0.9997, 0.8719], ["Si", 0.3131, 0.2774, 0.8692], ["O", 0.7376, 0.2916, 0.7947], ["O", 0.311, 0.9785, 0.9131], ["O", 0.1751, 0.7979, 0.6174], ["O", 0.3545, 0.8524, 0.6591], ["O", 0.1246, 0.9567, 0.7378], ["O", 0.6131, 0.412, 0.6524], ["O", 0.8684, 0.3443, 0.6569], ["O", 0.4957, 0.0276, 0.6116], ["O", 0.1297, 0.6056, 0.9187], ["O", 0.9682, 0.7677, 0.7723], ["O", 0.0468, 0.2104, 0.9724], ["O", 0.0431, 0.4057, 0.8704], ["O", 0.5165, 0.1329, 0.6587], ["Si", 0.8371, 0.731, 0.793], ["O", 0.6851, 0.1324, 0.7521], ["Ta", 0.6882, 0.3677, 0.9277], ["O", 0.1538, 0.4195, 0.8248], ["O", 0.8454, 0.3114, 0.915], ["O", 0.7703, 0.06, 0.7959], ["O", 0.8198, 0.138, 0.6152], ["O", 0.5448, 0.408, 0.9273], ["Ta", 0.9639, 0.5069, 0.8917], ["Si", 0.4872, 0.4651, 0.8215], ["Si", 0.6793, 0.1322, 0.7863], ["O", 0.2171, 0.7828, 0.7572], ["O", 0.417, 0.7302, 0.7831], ["O", 0.0256, 0.1499, 0.8128], ["O", 0.4357, 0.5717, 0.732], ["O", 0.5534, 0.6242, 0.8336], ["O", 0.3179, 0.3309, 0.7096], ["O", 0.6704, 0.302, 0.6144], ["Si", 0.4526, 0.4869, 0.7066], ["O", 0.8501, 0.7984, 0.7195], ["O", 0.2743, 0.2418, 0.6586], ["O", 0.6872, 0.2078, 0.8438], ["O", 0.3552, 0.3582, 0.8401], ["Ta", 0.89, 0.8415, 0.6401], ["Ta", 0.3232, 0.8673, 0.9411], ["Ta", 0.362, 0.3905, 0.9333], ["O", 0.9787, 0.9719, 0.9578], ["O", 0.7754, 0.1319, 0.9573], ["O", 0.9692, 0.4965, 0.8215], ["O", 0.213, 0.189, 0.9344]]}, "definitions": "The barrier for holes is the channel's valence edge less the insulator's, and that for electrons is the insulator's conduction edge less the channel's. By our own rule, the glass's valence edge passes over one filled level for every 20 anions, which in oxides usually puts it 0.2 to 0.7 eV under the highest, and with nitrogen can put it further. Its conduction edge passes over up to as many empty levels that are spread over fewer than ten atoms.", "run_times": ["r²SCAN and HSE06 on the channel's crystal (4 atoms): 11 s on 16 vCPUs (Intel Xeon).", "melt, quench and vibrations of the glass with PET-MAD, 6 runs (104 atoms): 1,718 to 2,191 s each on 4 vCPUs (AMD EPYC).", "r²SCAN relaxation of the glass in the DFT code, 6 runs (104 atoms): 182 to 539 s each on 16 vCPUs (AMD EPYC, Intel Xeon).", "levels of the glass in the DFT code, once with HSE06 and twice with dielectric-dependent PBE0, 6 runs (104 atoms): 229 to 577 s each on 16 vCPUs (AMD EPYC, Intel Xeon).", "melt and quench of the insulator on the channel with PET-MAD, 10 runs (294 atoms): 767 to 2,152 s each on 16 vCPUs (AMD EPYC, Intel Xeon).", "r²SCAN relaxation of the stack in the DFT code, 10 runs (384 atoms): 377 to 738 s each on 16 vCPUs (AMD EPYC, Intel Xeon)."]}